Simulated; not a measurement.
{"material": "amorphous Ge₅₂Si₂₅La₂₃ oxide", "family": "optical oxide films and glasses", "design": {"base": "Ge", "second": "Si", "second_percent": 25, "third": "La", "third_percent": 23, "fourth": null, "fourth_percent": 0}, "nominal_atomic_percent": {"Ge": 18.02, "La": 7.97, "O": 65.34, "Si": 8.67}, "method": "One cell of this glass, which learned potentials quenched from the melt and DFT then relaxed. One cell's values scatter about the glass's. Springs kept the hot anions from pairing. So fast a quench leaves more disorder than a real glass has, and the composition may really crystallise or unmix. VASP then calculated the cells in r²SCAN+rVV10 at one k-point, without spin. A cell counts as relaxed if no force is over 0.15 eV/Å. A learned potential proposes how the ions follow a strain or a field, and directions in which it slides are pinned. That can leave one cell's modulus a fifth too high. The moduli are Voigt's averages, an upper bound. Neighbours are counted within 1.32 times the cation's usual distance to its three nearest anions, and their means are over the cations. The mean bond length averages each kind of bond's median. The formation energy is from the elements' crystals and molecules, whose runs had their own cutoff and k-meshes, with no correction. The electrons' responses are plain r²SCAN's. The spectrum is of independent electrons on a finer mesh, with the empty bands raised by HSE06's shift. Tauc's line is fitted where α is 30,000 to 200,000 per cm, and no gap is given where it ends well below the cells' lowest transitions. The index is at 633 nm, from ε∞ in a finite field, with that spectrum's dispersion.", "check_against_measurements": {"summary": "Against measurements on dense films and bulk glasses of oxides and oxynitrides, this method's mean error, and its root-mean-square error in a change, were: density 1% low and 5% (45 cases); Young's modulus 18% low and 21% (29 cases); index 1% high and 3% (34 cases); dielectric constant κ 3% low and 37% (76 cases); Tauc gap 13% low and 23% (31 cases, and 1 with no value). Over amorphous materials of all sorts, they were 1% high and 2% for 50 bond lengths, and 1% high and 13% for 53 coordination numbers. No formation energy or thermal conductivity was compared.", "properties": {"density": {"bar": "met", "least_change_taken_as_resolved": "12%"}, "Young's modulus": {"bar": "missed, with an error in a change of 21% (23% among films), against a bar of 11% and 64% for predicting no change", "least_change_taken_as_resolved": "26%"}, "refractive index": {"bar": "missed, with an error in a change of 4.1% among films, against a bar of 3.5% and 19% for predicting no change", "least_change_taken_as_resolved": "7%"}, "dielectric constant κ": {"bar": "missed, with an error in a change of 37% (45% among films), against a bar of 15% and 90% for predicting no change", "least_change_taken_as_resolved": "57%"}, "Tauc gap": {"bar": "missed, with an error in a change of 23%, against a bar of 9% and 39% for predicting no change", "least_change_taken_as_resolved": "26%"}, "mean bond length": {"bar": "missed, with an error in a change of 2.7% among films, against a bar of 2% and 22% for predicting no change", "least_change_taken_as_resolved": "4%"}, "mean coordination number": {"bar": "missed, with an error in a change of 13% (15% among films), against a bar of 10% and 69% for predicting no change", "least_change_taken_as_resolved": "17%"}}}, "atoms_in_the_cell": {"Ge": 18, "La": 8, "O": 64, "Si": 8}, "density_g_per_cm3": 4.086, "youngs_modulus_gpa": 63.834, "mean_coordination": 4.824, "mean_bond_length_angstrom": 1.99, "formation_energy_ev_per_atom": -2.469, "bulk_modulus_gpa": 49.001, "shear_modulus_gpa": 24.879, "failures": [], "structure_from_the_learned_potential": {"cubic_cell_side_angstrom": 11.433, "positions_angstrom": {"Ge": [[1.647, 10.045, 10.959], [9.751, 9.958, 5.362], [9.541, 4.854, 2.455], [1.847, 2.032, 7.698], [0.338, 4.411, 6.877], [6.39, 4.503, 2.205], [9.42, 6.2, 6.007], [0.328, 3.913, 0.878], [2.599, 1.537, 4.681], [1.709, 4.501, 9.549], [1.384, 9.111, 2.041], [3.051, 4.524, 4.82], [6.317, 5.418, 5.249], [10.239, 7.684, 3.424], [2.831, 5.336, 1.791], [3.425, 9.844, 7.956], [0.601, 10.508, 7.226], [6.027, 10.232, 0.966]], "La": [[5.007, 4.154, 10.366], [4.082, 7.659, 10.675], [4.475, 7.933, 3.331], [8.964, 2.533, 4.753], [9.48, 11.208, 1.466], [7.356, 0.982, 9.758], [3.512, 1.69, 1.639], [5.524, 2.566, 6.837]], "O": [[10.467, 10.8, 7.949], [0.145, 7.938, 2.38], [8.959, 8.876, 6.458], [0.288, 2.728, 7.372], [2.682, 3.157, 8.781], [7.759, 1.194, 3.23], [9.455, 11.299, 10.436], [2.073, 8.578, 0.457], [7.995, 4.063, 2.759], [1.771, 9.265, 7.431], [10.468, 4.037, 3.633], [5.802, 5.594, 3.503], [1.866, 0.677, 3.187], [0.22, 9.865, 9.986], [5.644, 6.788, 6.217], [2.934, 5.727, 3.561], [7.977, 6.205, 5.063], [6.26, 5.111, 0.629], [2.91, 9.468, 9.727], [7.616, 10.859, 8.067], [3.009, 2.003, 6.38], [0.866, 2.523, 1.84], [5.789, 2.792, 2.192], [4.484, 8.391, 8.104], [10.146, 4.598, 6.278], [10.064, 4.285, 0.863], [8.75, 11.371, 5.501], [7.05, 8.022, 8.12], [3.831, 10.327, 6.283], [4.16, 0.686, 4.413], [0.669, 5.278, 8.372], [2.787, 0.032, 11.206], [0.78, 3.523, 10.676], [5.374, 6.154, 8.941], [10.617, 7.069, 5.025], [6.987, 3.834, 5.553], [4.602, 1.684, 10.819], [9.318, 8.867, 9.214], [9.253, 6.59, 2.484], [7.866, 1.785, 6.959], [1.536, 0.371, 8.013], [2.885, 5.545, 10.209], [3.481, 3.891, 1.079], [5.603, 0.316, 1.832], [3.776, 6.673, 1.322], [4.533, 4.542, 5.719], [6.211, 2.855, 8.937], [5.507, 10.698, 10.714], [2.573, 9.168, 3.24], [9.595, 9.333, 3.707], [0.639, 10.492, 1.155], [6.123, 0.21, 6.009], [7.691, 1.447, 0.646], [5.479, 9.749, 4.241], [0.827, 2.126, 4.763], [0.016, 10.382, 5.554], [5.036, 8.868, 1.215], [7.694, 9.944, 1.1], [1.67, 4.812, 5.839], [4.128, 0.026, 8.669], [9.285, 6.716, 7.668], [1.109, 5.355, 1.465], [10.459, 1.076, 3.152], [3.127, 3.046, 3.836]], "Si": [[8.626, 8.202, 7.913], [0.497, 1.651, 3.215], [6.805, 1.483, 2.001], [5.646, 7.265, 7.798], [7.635, 0.211, 6.69], [4.902, 10.86, 5.203], [10.162, 10.24, 9.462], [4.188, 0.21, 10.289]]}}, "structure_relaxed_by_dft": {"cubic_cell_side_angstrom": 11.422, "positions_angstrom": {"Ge": [[1.663, 10.082, 10.933], [9.743, 9.939, 5.35], [9.535, 4.817, 2.455], [1.856, 2.003, 7.712], [0.323, 4.373, 6.869], [6.376, 4.498, 2.209], [9.413, 6.181, 5.999], [0.31, 3.864, 0.876], [2.601, 1.53, 4.685], [1.68, 4.484, 9.544], [1.383, 9.126, 2.028], [3.041, 4.524, 4.82], [6.299, 5.403, 5.256], [10.242, 7.66, 3.415], [2.795, 5.337, 1.792], [3.435, 9.891, 7.943], [0.62, 10.466, 7.201], [6.034, 10.23, 0.93]], "La": [[4.976, 4.164, 10.357], [4.041, 7.653, 10.642], [4.471, 7.928, 3.298], [8.95, 2.504, 4.76], [9.48, 11.206, 1.457], [7.436, 1.083, 9.71], [3.502, 1.691, 1.654], [5.504, 2.536, 6.814]], "O": [[10.467, 10.79, 7.911], [0.149, 7.935, 2.36], [8.946, 8.852, 6.444], [0.282, 2.688, 7.389], [2.68, 3.141, 8.795], [7.743, 1.182, 3.236], [9.486, 11.318, 10.41], [2.08, 8.61, 0.443], [7.978, 4.052, 2.774], [1.805, 9.232, 7.395], [10.474, 3.981, 3.621], [5.779, 5.585, 3.508], [1.866, 0.658, 3.206], [0.247, 9.869, 9.945], [5.635, 6.782, 6.227], [2.92, 5.736, 3.562], [7.959, 6.197, 5.068], [6.243, 5.111, 0.631], [2.929, 9.504, 9.702], [7.613, 10.839, 8.095], [3.007, 2.001, 6.382], [0.839, 2.459, 1.83], [5.771, 2.785, 2.206], [4.521, 8.455, 8.072], [10.116, 4.559, 6.266], [10.024, 4.223, 0.854], [8.751, 11.36, 5.519], [7.073, 7.983, 8.128], [3.792, 10.423, 6.272], [4.194, 0.728, 4.399], [0.635, 5.255, 8.365], [2.806, 0.075, 11.186], [0.75, 3.478, 10.656], [5.326, 6.191, 8.949], [10.623, 7.04, 5.018], [6.984, 3.815, 5.553], [4.608, 1.741, 10.839], [9.345, 8.858, 9.203], [9.256, 6.558, 2.477], [7.853, 1.765, 7.005], [1.555, 0.333, 8.018], [2.851, 5.528, 10.221], [3.456, 3.888, 1.089], [5.588, 0.304, 1.835], [3.73, 6.681, 1.305], [4.528, 4.54, 5.725], [6.159, 2.882, 8.907], [5.532, 10.748, 10.685], [2.574, 9.166, 3.234], [9.57, 9.305, 3.695], [0.633, 10.515, 1.14], [6.135, 0.195, 6.001], [7.665, 1.446, 0.642], [5.458, 9.724, 4.248], [0.824, 2.126, 4.773], [0.026, 10.346, 5.526], [5.033, 8.861, 1.174], [7.703, 9.936, 1.095], [1.671, 4.798, 5.859], [4.14, 0.102, 8.654], [9.319, 6.701, 7.665], [1.065, 5.316, 1.486], [10.446, 1.018, 3.197], [3.115, 3.047, 3.841]], "Si": [[8.644, 8.182, 7.912], [0.487, 1.624, 3.235], [6.783, 1.474, 2.007], [5.643, 7.287, 7.797], [7.63, 0.189, 6.708], [4.9, 10.869, 5.184], [10.174, 10.242, 9.434], [4.214, 0.273, 10.275]]}}, "run_times": ["melt and quench on the learned potential PET-MAD-S 1.6 (with VASP's single points, to correct its pressure), 6 runs (98 to 101 atoms): 8,982 to 15,636 s each on 4 vCPUs (AMD EPYC, Intel Xeon).", "r²SCAN+rVV10 relaxation in VASP, 6 runs (98 to 101 atoms): 632 to 3,000 s each on 16 vCPUs (AMD EPYC, Intel Xeon).", "r²SCAN response to a field in VASP, 4 runs (98 to 101 atoms): 2,299 to 5,054 s each on 16 vCPUs (AMD EPYC, Intel Xeon).", "r²SCAN+rVV10 force constants in VASP, 4 runs (98 to 101 atoms): 1,823 to 2,235 s each on 16 vCPUs (AMD EPYC, Intel Xeon).", "r²SCAN+rVV10 elastic constants in VASP, 6 runs (98 to 101 atoms): 2,272 to 6,021 s each on 16 vCPUs (AMD EPYC, Intel Xeon).", "HSE06 levels in VASP, 4 runs (98 to 101 atoms): 452 to 561 s each on 16 vCPUs (AMD EPYC, Intel Xeon).", "r²SCAN optical spectrum in VASP, 4 runs (98 to 101 atoms): 707 to 1,950 s each on 16 vCPUs (AMD EPYC, Intel Xeon).", "r²SCAN response to a field in VASP (again, by damped steps, as the Born charges had missed their sum rule) (98 atoms): 2,429 s on 16 vCPUs (Intel Xeon)."]}